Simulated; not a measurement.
{"formula": "Rb4SnBr6", "space_group": "R-3c", "property": "Bader charges", "method": {"name": "r²SCAN+rVV10, with Bader's analysis of the density", "program": "our DFT code", "known_error": "In our tests on over 100 crystals, our DFT code's and VASP's mean charges of an element differed by 0.01 e in the median, and by about 0.3 e at most, in perchlorates, where our DFT code's match a calculation with all the electrons."}, "notes": ["A Bader charge is not an oxidation state: in a salt it's usually smaller, and in an alloy it also counts how the atoms share the space.", "Our own script averages the atoms' charges, and gives any maximum of the density on a bond between two like atoms of a non-metal or metalloid to those atoms.", "The values leave out spin–orbit coupling.", "The remaining notes are on the crystal's structure and ground state.", "The gap of a halide in r²SCAN+rVV10 is typically 25 to 35% too narrow, by our tests.", "With spin–orbit coupling a gap in r²SCAN+rVV10 is usually too narrow, so it needn't be nearer the real one than the gap without."], "values": {"mean_charges_e": {"Rb": 0.85, "Sn": 1.14, "Br": -0.76}, "mean_basin_volumes_Å3": {"Rb": 28.8, "Sn": 22.8, "Br": 42.6}}, "structure": {"cell": {"a": 13.134, "c": 16.335}, "sites": [["Rb", "6a", 0, 0, 0.25], ["Rb", "18e", 0.3821, 0, 0.25], ["Sn", "6b", 0, 0, 0], ["Br", "36f", 0.0336, 0.1989, 0.3943]], "relaxed_in": "r²SCAN+rVV10", "starting_structure": "a calculated one from the Alexandria database"}, "ground_state": {"method": "r²SCAN+rVV10", "program": "our DFT code", "energy_above_hull_meV_per_atom": 2, "magnetic_order": "none"}, "notes_on_the_results": {"notes": ["The basins leave out 3% of the cell, where the density is under 0.001 electrons per bohr³."]}, "run_times": {"this_property": ["Our DFT code, r²SCAN+rVV10 single point with Bader charges (22 atoms, 54 k-points): 17 s on 16 vCPUs (Intel Xeon)."]}}